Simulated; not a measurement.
{"formula": "CrZr3Se8", "space_group": "R-3m", "property": "band gap", "method": {"name": "HSE06, without phonons or spin–orbit coupling", "program": "dft", "known_error": "In our tests HSE06 left no gap in two magnets that are measured to have one of about 1 eV or more."}, "notes": ["The calculation keeps the crystal's symmetry, so it could miss a gap that needs orbitals or charges to order, or atoms to pair.", "The remaining notes are on the crystal's structure and ground state.", "Without a U, r²SCAN+rVV10 can turn an insulating sulfide or selenide with moments into a metal, as r²SCAN did GaV₄S₈ in our tests, though most such metals had no gap in HSE06 either.", "r²SCAN+rVV10 can give a metal moments that are too large, or that the real one lacks, and can choose the wrong order."], "caution": "The crystal's structure or ground state is in some doubt; see the notes after the results.", "structure": {"cell": {"a": 7.428, "c": 18.787}, "sites": [["Cr", "3a", 0, 0, 0], ["Zr", "9e", 0.5, 0, 0], ["Se", "6c", 0, 0, 0.2478], ["Se", "18h", 0.1599, 0.8401, 0.082]], "relaxed_in": "r²SCAN+rVV10", "starting_structure": "a calculated one from the Alexandria database"}, "values": {"band_gap_eV": 0.0}, "ground_state": {"method": "r²SCAN+rVV10", "program": "dft", "energy_above_hull_meV_per_atom": 72, "band_gap_eV": 0.0, "magnetic_order": "antiferromagnetic", "kind_of_order_is_decided_in_this_method": false}, "notes_on_the_results": {"notes": ["The remaining notes are on the crystal's structure and ground state.", "The crystal's relaxation began in space group C2/m with 12 atoms in the primitive cell, and ended within 0.03 Å of the higher symmetry of space group R-3m.", "The magnetic order is undecided, since the lowest states are too close to rank with confidence.", "The ground state's Fermi level lies about 0.5 eV below a gap of about 0.5 eV, with 2 holes between them for every 24 atoms."]}, "run_times": {"this_property": ["HSE06 single point with band energies, 2 runs (24 atoms, 30 k-points, bands at 4 k-points, spin-polarised): 19 min each on 32 vCPUs (AMD EPYC).", "PBEsol+U single point, 6 runs (24 atoms, 4 k-points, spin-polarised): 9 to 20 s each on 4 vCPUs (AMD EPYC), summing to 85 s.", "PBEsol+U search for the lowest filling of the orbitals (24 atoms, 4 k-points, spin-polarised, light settings): 9 s on 4 vCPUs (AMD EPYC).", "Together these used 20 vCPU-hours."]}}